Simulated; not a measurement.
{"formula": "Ta6FeAs2", "space_group": "P-62m", "property": "Bader charges", "method": {"name": "r²SCAN, with Bader's analysis of the density", "program": "our DFT code", "known_error": "In our tests on over 100 crystals, our DFT code's and VASP's mean charges of an element differed by 0.01 e in the median, and by about 0.3 e at most, in perchlorates, where our DFT code's match a calculation with all the electrons."}, "notes": ["Sites are numbered by element in the order of the structure's list, and are given only where an element's atoms differ by 0.05 e or more.", "A Bader charge is not an oxidation state: in a salt it's usually smaller, and in an alloy it also counts how the atoms share the space.", "Our own script averages the atoms' charges, and gives any maximum of the density on a bond between two like atoms of a non-metal or metalloid to those atoms.", "Electrons between the atoms, as in an electride, count as an atom's unless the density has a maximum there.", "The values leave out spin–orbit coupling.", "The remaining notes are on the crystal's structure and ground state.", "r²SCAN puts the magnetic metals Cr, Fe and Co too low in energy beside many of their compounds, so one that has been made can seem unstable, most of all where that element is among its competing phases."], "caution": "The crystal's structure or ground state is in some doubt; see the notes after the results.", "structure": {"cell": {"a": 7.052, "c": 3.414}, "sites": [["Ta", "3f", 0.4086, 0, 0], ["Ta", "3g", 0.7516, 0, 0.5], ["Fe", "1a", 0, 0, 0], ["As", "2d", "1/3", "2/3", 0.5]], "relaxed_in": "r²SCAN", "starting_structure": "a calculated one from the Alexandria database"}, "values": {"mean_charges_e": {"Ta": 0.73, "Fe": -1.34, "As": -1.52}, "charges_of_unlike_sites_e": {"Ta1": 0.79, "Ta2": 0.68}, "mean_basin_volumes_Å3": {"Ta": 15.7, "Fe": 14.4, "As": 19.3}}, "ground_state": {"method": "r²SCAN", "program": "our DFT code", "energy_above_hull_meV_per_atom": 76, "magnetic_order": "antiferromagnetic", "kind_of_order_is_decided_in_this_method": false}, "notes_on_the_results": {"notes": ["The remaining notes are on the crystal's structure and ground state.", "The magnetic order is undecided, since the lowest states are too close to rank with confidence. DFT often gives a metal weak moments that the real one lacks, so this one's may not be real."]}, "run_times": {"this_property": ["Our DFT code, r²SCAN single point with Bader charges (18 atoms, 392 k-points, spin-polarised): 95 s on 16 vCPUs (AMD EPYC)."]}}